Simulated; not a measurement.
{"formula": "CsSbS6", "space_group": "P2_1/c", "property": "electric field gradients and quadrupole couplings", "method": {"name": "r²SCAN+rVV10", "program": "dft", "known_error": "In our tests on 74 crystals, 83 quadrupole couplings of various elements lay typically 10% from the measured ones, and within 25% four times in five, though small ones can be far off."}, "notes": ["The gradients are for atoms at rest. Vzz is the tensor's principal value of largest size. A coupling is the size of eQVzz/h, for the isotope's tabulated quadrupole moment Q (Stone, IAEA, INDC(NDS)-0833, 2021). A site's number counts its element's sites in the structure's order.", "Spin–orbit coupling is left out, which can move the gradients at and beside Sb. In our tests it moved some heavy elements' by next to nothing, and Bi's in Bi₂Se₃ by over half.", "The remaining notes are on the crystal's structure and ground state.", "The gap in r²SCAN+rVV10 is typically 20 to 30% too narrow, by our tests."], "caution": "Some of these results are doubtful; see the notes after them.", "values": {"sites": {"Cs": {"Vzz_1e21_V_per_m2": -3.08, "asymmetry": 0.46, "isotope": "133Cs", "quadrupole_coupling_size_MHz": 0.255, "highest_NQR_line_MHz": 0.054}, "Sb": {"Vzz_1e21_V_per_m2": -27.2, "asymmetry": 0.09, "Vzz_axis": "at 28° to its shortest bond (to S)", "isotope": "121Sb", "quadrupole_coupling_size_MHz": 357, "highest_NQR_line_MHz": 107}, "S1": {"Vzz_1e21_V_per_m2": -26.5, "asymmetry": 0.55, "isotope": "33S", "quadrupole_coupling_size_MHz": 44.4, "highest_NQR_line_MHz": 23.3}, "S2": {"Vzz_1e21_V_per_m2": 20.5, "asymmetry": 0.96, "isotope": "33S", "quadrupole_coupling_size_MHz": 34.5, "highest_NQR_line_MHz": 19.7}, "S3": {"Vzz_1e21_V_per_m2": -27.8, "asymmetry": 0.53, "isotope": "33S", "quadrupole_coupling_size_MHz": 46.6, "highest_NQR_line_MHz": 24.4}, "S4": {"Vzz_1e21_V_per_m2": -26.0, "asymmetry": 0.54, "isotope": "33S", "quadrupole_coupling_size_MHz": 43.7, "highest_NQR_line_MHz": 22.9}, "S5": {"Vzz_1e21_V_per_m2": 23.9, "asymmetry": 0.33, "isotope": "33S", "quadrupole_coupling_size_MHz": 40.1, "highest_NQR_line_MHz": 20.4}, "S6": {"Vzz_1e21_V_per_m2": 12.0, "asymmetry": 0.86, "isotope": "33S", "quadrupole_coupling_size_MHz": 20.1, "highest_NQR_line_MHz": 11.2}}}, "structure": {"cell": {"a": 5.891, "b": 14.326, "c": 11.452, "beta": 109.07}, "sites": [["Cs", "4e", 0.2333, 0.0899, 0.3132], ["Sb", "4e", 0.4144, 0.0964, 0.8847], ["S", "4e", 0.0832, 0.1906, 0.572], ["S", "4e", 0.16, 0.615, 0.6191], ["S", "4e", 0.2268, 0.7269, 0.7381], ["S", "4e", 0.2576, 0.681, 0.9145], ["S", "4e", 0.2465, 0.0654, 0.6348], ["S", "4e", 0.3796, 0.5706, 0.3756]], "relaxed_in": "r²SCAN+rVV10", "starting_structure": "a calculated one from the Materials Project"}, "ground_state": {"method": "r²SCAN+rVV10", "program": "dft", "energy_above_hull_meV_per_atom": 0, "magnetic_order": "none"}, "notes_on_the_results": {"notes": ["Among the atoms of Sb, Vzz lies along 2 different directions.", "By Löwdin's projections, Sb's p orbital along the axis of Vzz holds 0.98 electrons, and the two across it 0.74 each on average. These counts move charge from anions to cations, so they compare only between sites with like neighbours, and to about 0.03 electron. In our tests such counts followed large changes of a gradient, but not always those of about 10%.", "Where the asymmetry is near 1, Vzz's sign and axis say little."]}, "run_times": {"this_property": ["r²SCAN+rVV10 single point with electric field gradients (32 atoms, 48 k-points): 30 s on 16 vCPUs (AMD EPYC).", "r²SCAN+rVV10 single point (32 atoms, 48 k-points): 63 s on 16 vCPUs (AMD EPYC).", "Together these used 25 vCPU-minutes."]}}